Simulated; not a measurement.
{"series": "Guests between the atoms in HfO2 (P2_1/c)", "what_changes": "the guest", "about": "These values are gathered from the members' own records, and the series may have further members that aren't given here. A pair of members is compared in the methods that have both. The methods disagree on it if two put it in opposite orders, each by more than any stated margin, and it's otherwise too close to tell if one is within that margin. Signs are counted likewise. A percentage is null where the mean size is within the margin. Agreement between methods doesn't show that they're right.", "quantities": [{"quantity": "the donor level, at which it stops being positive, in eV below the conduction-band bottom", "methods_and_checks": ["Each member is one guest atom in a supercell at one k-point, corrected for the cell's size, and usually by a larger cell in r²SCAN, which in narrow gaps has four. With VASP its structures were searched for in PBEsol and relaxed in r²SCAN, with rVV10 where that is named. The hybrids HSE06 and DD-RSH-CAM, in our DFT code, start mainly from those and from each other's, and r²SCAN's levels are set against HSE06's band edges, so the three aren't independent. Spin–orbit coupling is left out. Where an element has several sites, members may be on different ones. A value that isn't settled is left out, and the members' own records have further doubts. On 104 measured levels r²SCAN was 14% of the gap off on average, which passed our mark. It missed on 3d metals on a site and in Ge. On 105 measured levels HSE06 was 13% of the gap off on average, which passed our mark. It missed on 3d metals on a site, on interstitials and in Ge. On 98 measured levels DD-RSH-CAM was 16% of the gap off on average, which passed our mark. It missed on 3d metals on a site, on interstitials, in Ge, on single acceptors, on interstitial hydrogen and on 3d metals. The tests of the method as it's run here weren't blind: the calculation, and our rules for which values count, were refined after results on those cases had been seen, though nothing was fitted to them. In earlier blind tests against measurement, all three passed our mark on hydrogen and missed it on single donors, and r²SCAN passed it on 3d metals and missed it on single acceptors. A level in the gap is never negative, so the tally of signs says nothing here."], "members": [{"member": "H", "note": "It is (+1/−1) in each method.", "r²SCAN": 1.78, "HSE06": 1.65, "DD-RSH-CAM": 2.01}, {"member": "Li", "note": "It isn't settled in r²SCAN.", "HSE06": 0.28, "DD-RSH-CAM": 0.61}, {"member": "B", "note": "It is (+1/−1) in each method. It was also given starting structures that our other runs suggested, which other members may have lacked.", "r²SCAN": 0.97, "HSE06": 0.84, "DD-RSH-CAM": 1.16}, {"member": "C", "note": "It is (+1/−2) in HSE06 and DD-RSH-CAM. It was also given starting structures that our other runs suggested, which other members may have lacked. At a charge of −4 it has taken one O's site in r²SCAN, so the atom without a site is the host's.", "r²SCAN": 2.15, "HSE06": 2.05, "DD-RSH-CAM": 2.4}, {"member": "N", "note": "It was also given starting structures that our other runs suggested, which other members may have lacked. At a charge of −3 it has taken one O's site in r²SCAN, so the atom without a site is the host's.", "r²SCAN": 3.35, "HSE06": 3.2, "DD-RSH-CAM": 3.65}, {"member": "F", "note": "It is (+1/−1) in each method. It was also given starting structures that our other runs suggested, which other members may have lacked. At a charge of +1 it has taken one O's site in r²SCAN, so the atom without a site is the host's.", "r²SCAN": 4.03, "HSE06": 3.9, "DD-RSH-CAM": 4.26}, {"member": "Na", "note": "It isn't settled in r²SCAN.", "HSE06": 0.29, "DD-RSH-CAM": 0.62}, {"member": "Mg", "note": "None is counted, though there may be one, in r²SCAN. At a charge of −2 it has taken one Hf's site in r²SCAN, so the atom without a site is the host's.", "HSE06": 0.54, "DD-RSH-CAM": 0.89}, {"member": "Al", "note": "It was also given starting structures that our other runs suggested, which other members may have lacked.", "r²SCAN": 0.55, "HSE06": 0.42, "DD-RSH-CAM": 0.77}, {"member": "Si", "note": "It is (+2/0) in each method. It was also given starting structures that our other runs suggested, which other members may have lacked.", "r²SCAN": 1.12, "HSE06": 1.06, "DD-RSH-CAM": 1.36}, {"member": "P", "note": "It is (+1/−1) in each method.", "r²SCAN": 1.61, "HSE06": 1.53, "DD-RSH-CAM": 1.88}, {"member": "Ar", "note": "It is (+2/0) in each method. Its charges are probably the host's.", "r²SCAN": 4.17, "HSE06": 4.08, "DD-RSH-CAM": 4.47}, {"member": "K", "note": "It isn't settled in r²SCAN.", "HSE06": 0.46, "DD-RSH-CAM": 0.78}, {"member": "Ti", "r²SCAN": 0.97, "HSE06": 0.75, "DD-RSH-CAM": 0.97}, {"member": "Cr", "note": "It has no larger supercell.", "r²SCAN": 0.79, "HSE06": 0.59, "DD-RSH-CAM": 0.8}, {"member": "Mn", "r²SCAN": 1.01, "HSE06": 0.75, "DD-RSH-CAM": 0.94}, {"member": "Fe", "r²SCAN": 1.41, "HSE06": 0.99, "DD-RSH-CAM": 1.04}, {"member": "Co", "note": "It has no larger supercell. It was also given starting structures that our other runs suggested, which other members may have lacked.", "r²SCAN": 1.49, "HSE06": 1.07, "DD-RSH-CAM": 0.97}, {"member": "Ni", "note": "It is (+1/−1) in DD-RSH-CAM. It was also given starting structures that our other runs suggested, which other members may have lacked.", "r²SCAN": 1.71, "HSE06": 1.16, "DD-RSH-CAM": 0.84}, {"member": "Cu", "note": "It is (+1/−1) in each method.", "r²SCAN": 0.99, "HSE06": 0.85, "DD-RSH-CAM": 1.13}, {"member": "As", "note": "It is (+1/−1) in each method.", "r²SCAN": 1.58, "HSE06": 1.53, "DD-RSH-CAM": 1.91}, {"member": "Mo", "note": "It was also given starting structures that our other runs suggested, which other members may have lacked.", "r²SCAN": 1.41, "HSE06": 1.31, "DD-RSH-CAM": 1.6}, {"member": "Ru", "r²SCAN": 1.96, "HSE06": 1.85, "DD-RSH-CAM": 2.11}, {"member": "Pd", "r²SCAN": 2.63, "HSE06": 2.56, "DD-RSH-CAM": 2.75}, {"member": "Ag", "note": "It is (+1/−1) in each method.", "r²SCAN": 1.04, "HSE06": 0.91, "DD-RSH-CAM": 1.22}, {"member": "Ta", "note": "It was also given starting structures that our other runs suggested, which other members may have lacked. At a charge of +5 it has taken one Hf's site in r²SCAN, so the atom without a site is the host's.", "r²SCAN": 1.16, "HSE06": 1.09, "DD-RSH-CAM": 1.4}, {"member": "W", "note": "It was also given starting structures that our other runs suggested, which other members may have lacked. At a charge of +6 it has taken one Hf's site in r²SCAN, so the atom without a site is the host's.", "r²SCAN": 1.37, "HSE06": 1.26, "DD-RSH-CAM": 1.58}, {"member": "Au", "note": "It is (+1/−1) in each method.", "r²SCAN": 2.01, "HSE06": 1.85, "DD-RSH-CAM": 2.19}], "agreement": {"margin": 0.05, "all methods": {"on_each_member's_sign": {"agree": 28, "disagree": 0}, "on_each_pair's_order": {"agree": 328, "disagree": 26, "too_close_to_tell": 24}}, "DD-RSH-CAM against HSE06": {"on_each_member's_sign": {"agree": 28, "disagree": 0}, "on_each_pair's_order": {"agree": 344, "disagree": 16, "too_close_to_tell": 18}, "mean_difference": 0.267, "mean_absolute_difference_as_percent_of_the_mean_size": 21.5, "mean_absolute_difference_in_changes_between_members_as_percent_of_their_mean_size": 13.7}, "r²SCAN against HSE06": {"on_each_member's_sign": {"agree": 24, "disagree": 0}, "on_each_pair's_order": {"agree": 252, "disagree": 8, "too_close_to_tell": 16}, "mean_difference": 0.167, "mean_absolute_difference_as_percent_of_the_mean_size": 10.8, "mean_absolute_difference_in_changes_between_members_as_percent_of_their_mean_size": 11.9}}}, {"quantity": "the acceptor level, at which it turns negative, in eV above the valence-band top", "methods_and_checks": ["Each member is one guest atom in a supercell at one k-point, corrected for the cell's size, and usually by a larger cell in r²SCAN, which in narrow gaps has four. With VASP its structures were searched for in PBEsol and relaxed in r²SCAN, with rVV10 where that is named. The hybrids HSE06 and DD-RSH-CAM, in our DFT code, start mainly from those and from each other's, and r²SCAN's levels are set against HSE06's band edges, so the three aren't independent. Spin–orbit coupling is left out. Where an element has several sites, members may be on different ones. A value that isn't settled is left out, and the members' own records have further doubts. On 104 measured levels r²SCAN was 14% of the gap off on average, which passed our mark. It missed on 3d metals on a site and in Ge. On 105 measured levels HSE06 was 13% of the gap off on average, which passed our mark. It missed on 3d metals on a site, on interstitials and in Ge. On 98 measured levels DD-RSH-CAM was 16% of the gap off on average, which passed our mark. It missed on 3d metals on a site, on interstitials, in Ge, on single acceptors, on interstitial hydrogen and on 3d metals. The tests of the method as it's run here weren't blind: the calculation, and our rules for which values count, were refined after results on those cases had been seen, though nothing was fitted to them. In earlier blind tests against measurement, all three passed our mark on hydrogen and missed it on single donors, and r²SCAN passed it on 3d metals and missed it on single acceptors. A level in the gap is never negative, so the tally of signs says nothing here."], "members": [{"member": "H", "note": "It is (+1/−1) in each method.", "r²SCAN": 3.91, "HSE06": 4.07, "DD-RSH-CAM": 4.84}, {"member": "Li", "note": "None is counted, though there may be one, in each method."}, {"member": "B", "note": "It is (+1/−1) in each method. It was also given starting structures that our other runs suggested, which other members may have lacked.", "r²SCAN": 4.71, "HSE06": 4.89, "DD-RSH-CAM": 5.68}, {"member": "C", "note": "It is (0/−2) in r²SCAN. It is (+1/−2) in HSE06 and DD-RSH-CAM. It was also given starting structures that our other runs suggested, which other members may have lacked. At a charge of −4 it has taken one O's site in r²SCAN, so the atom without a site is the host's.", "r²SCAN": 3.56, "HSE06": 3.67, "DD-RSH-CAM": 4.44}, {"member": "N", "note": "It was also given starting structures that our other runs suggested, which other members may have lacked. At a charge of −3 it has taken one O's site in r²SCAN, so the atom without a site is the host's.", "r²SCAN": 2.5, "HSE06": 2.59, "DD-RSH-CAM": 3.39}, {"member": "F", "note": "It is (+1/−1) in each method. It was also given starting structures that our other runs suggested, which other members may have lacked. At a charge of +1 it has taken one O's site in r²SCAN, so the atom without a site is the host's.", "r²SCAN": 1.66, "HSE06": 1.82, "DD-RSH-CAM": 2.58}, {"member": "Na", "note": "None is counted, though there may be one, in each method."}, {"member": "Mg", "note": "None is counted, though there may be one, in each method. At a charge of −2 it has taken one Hf's site in r²SCAN, so the atom without a site is the host's."}, {"member": "Al", "note": "It was also given starting structures that our other runs suggested, which other members may have lacked.", "r²SCAN": 5.38, "HSE06": 5.5, "DD-RSH-CAM": 6.31}, {"member": "Si", "note": "It is (0/−2) in each method. It was also given starting structures that our other runs suggested, which other members may have lacked.", "r²SCAN": 4.99, "HSE06": 5.11, "DD-RSH-CAM": 5.89}, {"member": "P", "note": "It is (+1/−1) in each method.", "r²SCAN": 4.07, "HSE06": 4.19, "DD-RSH-CAM": 4.96}, {"member": "Ar", "note": "Its charges are probably the host's.", "r²SCAN": 5.29, "HSE06": 5.47, "DD-RSH-CAM": 6.23}, {"member": "K", "note": "None is counted, though there may be one, in HSE06 and DD-RSH-CAM. It isn't settled in r²SCAN."}, {"member": "Ti", "r²SCAN": 4.96, "HSE06": 5.14, "DD-RSH-CAM": 5.91}, {"member": "Cr", "note": "It has no larger supercell.", "r²SCAN": 5.18, "HSE06": 5.37, "DD-RSH-CAM": 6.2}, {"member": "Mn", "r²SCAN": 4.69, "HSE06": 5.09, "DD-RSH-CAM": 6.03}, {"member": "Fe", "note": "It is (0/−2) in DD-RSH-CAM.", "r²SCAN": 4.66, "HSE06": 5.11, "DD-RSH-CAM": 6.32}, {"member": "Co", "note": "It has no larger supercell. It was also given starting structures that our other runs suggested, which other members may have lacked.", "r²SCAN": 4.59, "HSE06": 5.12, "DD-RSH-CAM": 5.94}, {"member": "Ni", "note": "It is (0/−2) in r²SCAN and HSE06. It is (+1/−1) in DD-RSH-CAM. It was also given starting structures that our other runs suggested, which other members may have lacked.", "r²SCAN": 5.07, "HSE06": 5.26, "DD-RSH-CAM": 6.0}, {"member": "Cu", "note": "It is (+1/−1) in each method.", "r²SCAN": 4.69, "HSE06": 4.87, "DD-RSH-CAM": 5.71}, {"member": "As", "note": "It is (+1/−1) in each method.", "r²SCAN": 4.11, "HSE06": 4.19, "DD-RSH-CAM": 4.94}, {"member": "Mo", "note": "It was also given starting structures that our other runs suggested, which other members may have lacked.", "r²SCAN": 4.95, "HSE06": 5.14, "DD-RSH-CAM": 5.98}, {"member": "Ru", "note": "It is (0/−2) in each method.", "r²SCAN": 4.7, "HSE06": 4.92, "DD-RSH-CAM": 5.8}, {"member": "Pd", "note": "It is (0/−2) in each method.", "r²SCAN": 4.85, "HSE06": 5.02, "DD-RSH-CAM": 5.81}, {"member": "Ag", "note": "It is (+1/−1) in each method.", "r²SCAN": 4.65, "HSE06": 4.81, "DD-RSH-CAM": 5.62}, {"member": "Ta", "note": "It was also given starting structures that our other runs suggested, which other members may have lacked. At a charge of +5 it has taken one Hf's site in r²SCAN, so the atom without a site is the host's.", "r²SCAN": 4.91, "HSE06": 5.03, "DD-RSH-CAM": 5.82}, {"member": "W", "note": "It was also given starting structures that our other runs suggested, which other members may have lacked. At a charge of +6 it has taken one Hf's site in r²SCAN, so the atom without a site is the host's.", "r²SCAN": 4.96, "HSE06": 5.08, "DD-RSH-CAM": 5.91}, {"member": "Au", "note": "It is (+1/−1) in each method.", "r²SCAN": 3.67, "HSE06": 3.87, "DD-RSH-CAM": 4.66}], "agreement": {"margin": 0.05, "all methods": {"on_each_member's_sign": {"agree": 24, "disagree": 0}, "on_each_pair's_order": {"agree": 217, "disagree": 20, "too_close_to_tell": 39}}, "HSE06 against r²SCAN": {"on_each_member's_sign": {"agree": 24, "disagree": 0}, "on_each_pair's_order": {"agree": 226, "disagree": 10, "too_close_to_tell": 40}, "mean_difference": 0.192, "mean_absolute_difference_as_percent_of_the_mean_size": 4.3, "mean_absolute_difference_in_changes_between_members_as_percent_of_their_mean_size": 12.0}, "DD-RSH-CAM against r²SCAN": {"on_each_member's_sign": {"agree": 24, "disagree": 0}, "on_each_pair's_order": {"agree": 220, "disagree": 20, "too_close_to_tell": 36}, "mean_difference": 1.01, "mean_absolute_difference_as_percent_of_the_mean_size": 22.7, "mean_absolute_difference_in_changes_between_members_as_percent_of_their_mean_size": 19.3}}}, {"quantity": "formation energy from the elements at 0 K, with the Fermi level in mid-gap, in eV", "methods_and_checks": ["The guest comes from its element at 0 K, and any atom that it replaces returns to its own, so no compound limits their chemical potentials. The Fermi level is in the middle of HSE06's gap, and each method has its own lowest charge there. The elements have r²SCAN's structures and magnetic orders in each method, but for weak moments and moves worth under 0.05 eV, and any change that r²SCAN found in a larger supercell is added in each. Unless it's noted otherwise, the r²SCAN and rev-vdW-DF2 values are VASP's, shifted by our DFT code's difference from it on single points in r²SCAN. The HSE06 value comes from the same code and supercells as its levels, with no dispersion forces. The rev-vdW-DF2 value comes from single points in VASP on r²SCAN's structures and spins, at each charge within 0.5 eV of the lowest in r²SCAN. HSE06's and rev-vdW-DF2's formation energies haven't been checked against measurements."], "members": [{"member": "H", "r²SCAN": 0.32, "HSE06": 0.2, "rev-vdW-DF2": 0.36}, {"member": "Li", "r²SCAN": -0.93, "HSE06": -0.9, "rev-vdW-DF2": -0.91}, {"member": "B", "note": "It was also given starting structures that our other runs suggested, which other members may have lacked.", "r²SCAN": 0.66, "HSE06": 0.36, "rev-vdW-DF2": 0.8}, {"member": "C", "note": "It was also given starting structures that our other runs suggested, which other members may have lacked. At a charge of −4 it has taken one O's site in r²SCAN, so the atom without a site is the host's.", "r²SCAN": 4.73, "HSE06": 4.57, "rev-vdW-DF2": 4.62}, {"member": "N", "note": "It was also given starting structures that our other runs suggested, which other members may have lacked. At a charge of −3 it has taken one O's site in r²SCAN, so the atom without a site is the host's.", "r²SCAN": 4.43, "HSE06": 4.66, "rev-vdW-DF2": 4.15}, {"member": "F", "note": "It was also given starting structures that our other runs suggested, which other members may have lacked. At a charge of +1 it has taken one O's site in r²SCAN, so the atom without a site is the host's.", "r²SCAN": -1.54, "HSE06": -1.2, "rev-vdW-DF2": -1.54}, {"member": "Na", "r²SCAN": 1.14, "HSE06": 1.34, "rev-vdW-DF2": 1.31}, {"member": "Mg", "note": "At a charge of −2 it has taken one Hf's site in r²SCAN, so the atom without a site is the host's.", "r²SCAN": -0.17, "HSE06": -0.08, "rev-vdW-DF2": -0.05}, {"member": "Al", "note": "It was also given starting structures that our other runs suggested, which other members may have lacked.", "r²SCAN": -0.38, "HSE06": -0.37, "rev-vdW-DF2": -0.15}, {"member": "Si", "note": "The shift of VASP's values is 0.22 eV downwards. It was also given starting structures that our other runs suggested, which other members may have lacked.", "r²SCAN": 1.4, "HSE06": 1.27, "rev-vdW-DF2": 1.66}, {"member": "P", "r²SCAN": 2.83, "HSE06": 2.56, "rev-vdW-DF2": 3.03}, {"member": "Ar", "note": "Its charges are probably the host's.", "r²SCAN": 6.8, "HSE06": 7.05, "rev-vdW-DF2": 6.37}, {"member": "K", "r²SCAN": 4.4, "HSE06": 4.71, "rev-vdW-DF2": 4.25}, {"member": "Ti", "note": "HSE06's value rests on elemental Ti, and a hybrid is poorly suited to a metal with partly filled d bands. The shift of VASP's values is 0.23 eV downwards.", "r²SCAN": 0.36, "HSE06": 0.12, "rev-vdW-DF2": 0.6}, {"member": "Cr", "note": "HSE06's value rests on elemental Cr, and a hybrid is poorly suited to a magnetic metal. It has no larger supercell.", "r²SCAN": 1.52, "HSE06": 1.17, "rev-vdW-DF2": 2.1}, {"member": "Mn", "note": "HSE06's value rests on elemental Mn, and a hybrid is poorly suited to a magnetic metal.", "r²SCAN": 1.25, "HSE06": 0.99, "rev-vdW-DF2": 1.61}, {"member": "Fe", "note": "HSE06's value rests on elemental Fe, and a hybrid is poorly suited to a magnetic metal.", "r²SCAN": 2.3, "HSE06": 1.73, "rev-vdW-DF2": 2.5}, {"member": "Co", "note": "HSE06's value rests on elemental Co, and a hybrid is poorly suited to a magnetic metal. It has no larger supercell. It was also given starting structures that our other runs suggested, which other members may have lacked.", "r²SCAN": 2.23, "HSE06": 1.61, "rev-vdW-DF2": 2.63}, {"member": "Ni", "note": "HSE06's value rests on elemental Ni, and a hybrid is poorly suited to a magnetic metal. It was also given starting structures that our other runs suggested, which other members may have lacked.", "r²SCAN": 2.12, "HSE06": 1.49, "rev-vdW-DF2": 2.37}, {"member": "Cu", "r²SCAN": 2.62, "HSE06": 2.53, "rev-vdW-DF2": 2.57}, {"member": "As", "note": "The charge in mid-gap is +3 in r²SCAN, +3 in HSE06, +1 in rev-vdW-DF2.", "r²SCAN": 5.07, "HSE06": 4.86, "rev-vdW-DF2": 4.74}, {"member": "Mo", "note": "HSE06's value rests on elemental Mo, and a hybrid is poorly suited to a metal with partly filled d bands. It was also given starting structures that our other runs suggested, which other members may have lacked.", "r²SCAN": 4.2, "HSE06": 4.08, "rev-vdW-DF2": 4.38}, {"member": "Ru", "note": "HSE06's value rests on elemental Ru, and a hybrid is poorly suited to a metal with partly filled d bands.", "r²SCAN": 4.31, "HSE06": 3.86, "rev-vdW-DF2": 4.47}, {"member": "Pd", "r²SCAN": 3.99, "rev-vdW-DF2": 4.03}, {"member": "Ag", "r²SCAN": 4.48, "HSE06": 4.62, "rev-vdW-DF2": 4.37}, {"member": "Ta", "note": "HSE06's value rests on elemental Ta, and a hybrid is poorly suited to a metal with partly filled d bands. It was also given starting structures that our other runs suggested, which other members may have lacked. At a charge of +5 it has taken one Hf's site in r²SCAN, so the atom without a site is the host's.", "r²SCAN": 3.09, "HSE06": 3.07, "rev-vdW-DF2": 3.43}, {"member": "W", "note": "The charge in mid-gap is +3 in r²SCAN, +3 in HSE06, +2 in rev-vdW-DF2. HSE06's value rests on elemental W, and a hybrid is poorly suited to a metal with partly filled d bands. It was also given starting structures that our other runs suggested, which other members may have lacked. At a charge of +6 it has taken one Hf's site in r²SCAN, so the atom without a site is the host's.", "r²SCAN": 5.08, "HSE06": 5.03, "rev-vdW-DF2": 5.19}, {"member": "Au", "r²SCAN": 5.85, "HSE06": 6.0, "rev-vdW-DF2": 5.62}], "agreement": {"margin": 0.1, "all methods": {"on_each_member's_sign": {"agree": 27, "disagree": 0, "too_close_to_tell": 1}, "on_each_pair's_order": {"agree": 353, "disagree": 9, "too_close_to_tell": 16}}, "rev-vdW-DF2 against r²SCAN": {"on_each_member's_sign": {"agree": 27, "disagree": 0, "too_close_to_tell": 1}, "on_each_pair's_order": {"agree": 361, "disagree": 3, "too_close_to_tell": 14}, "mean_difference": 0.0839, "mean_absolute_difference_as_percent_of_the_mean_size": 7.3, "mean_absolute_difference_in_changes_between_members_as_percent_of_their_mean_size": 10.4}, "HSE06 against r²SCAN": {"on_each_member's_sign": {"agree": 26, "disagree": 0, "too_close_to_tell": 1}, "on_each_pair's_order": {"agree": 335, "disagree": 4, "too_close_to_tell": 12}, "mean_difference": -0.105, "mean_absolute_difference_as_percent_of_the_mean_size": 8.5, "mean_absolute_difference_in_changes_between_members_as_percent_of_their_mean_size": 12.3}}}, {"quantity": "its charge with the Fermi level in mid-gap", "methods_and_checks": ["Each member is one guest atom in a supercell at one k-point, corrected for the cell's size, and usually by a larger cell in r²SCAN, which in narrow gaps has four. With VASP its structures were searched for in PBEsol and relaxed in r²SCAN, with rVV10 where that is named. The hybrids HSE06 and DD-RSH-CAM, in our DFT code, start mainly from those and from each other's, and r²SCAN's levels are set against HSE06's band edges, so the three aren't independent. Spin–orbit coupling is left out. Where an element has several sites, members may be on different ones. A value that isn't settled is left out, and the members' own records have further doubts. On 104 measured levels r²SCAN was 14% of the gap off on average, which passed our mark. It missed on 3d metals on a site and in Ge. On 105 measured levels HSE06 was 13% of the gap off on average, which passed our mark. It missed on 3d metals on a site, on interstitials and in Ge. On 98 measured levels DD-RSH-CAM was 16% of the gap off on average, which passed our mark. It missed on 3d metals on a site, on interstitials, in Ge, on single acceptors, on interstitial hydrogen and on 3d metals. The tests of the method as it's run here weren't blind: the calculation, and our rules for which values count, were refined after results on those cases had been seen, though nothing was fitted to them. In earlier blind tests against measurement, all three passed our mark on hydrogen and missed it on single donors, and r²SCAN passed it on 3d metals and missed it on single acceptors. In the tallies, a charge of 0 or two equal charges count as too close to tell."], "members": [{"member": "H", "r²SCAN": 1.0, "HSE06": 1.0, "DD-RSH-CAM": 1.0}, {"member": "Li", "r²SCAN": 1.0, "HSE06": 1.0, "DD-RSH-CAM": 1.0}, {"member": "B", "note": "It was also given starting structures that our other runs suggested, which other members may have lacked.", "r²SCAN": 3.0, "HSE06": 3.0, "DD-RSH-CAM": 3.0}, {"member": "C", "note": "It was also given starting structures that our other runs suggested, which other members may have lacked. At a charge of −4 it has taken one O's site in r²SCAN, so the atom without a site is the host's.", "r²SCAN": 2.0, "HSE06": 2.0, "DD-RSH-CAM": 2.0}, {"member": "N", "note": "It was also given starting structures that our other runs suggested, which other members may have lacked. At a charge of −3 it has taken one O's site in r²SCAN, so the atom without a site is the host's.", "r²SCAN": -1.0, "HSE06": -1.0, "DD-RSH-CAM": -1.0}, {"member": "F", "note": "It was also given starting structures that our other runs suggested, which other members may have lacked. At a charge of +1 it has taken one O's site in r²SCAN, so the atom without a site is the host's.", "r²SCAN": -1.0, "HSE06": -1.0, "DD-RSH-CAM": -1.0}, {"member": "Na", "r²SCAN": 1.0, "HSE06": 1.0, "DD-RSH-CAM": 1.0}, {"member": "Mg", "note": "At a charge of −2 it has taken one Hf's site in r²SCAN, so the atom without a site is the host's.", "r²SCAN": 2.0, "HSE06": 2.0, "DD-RSH-CAM": 2.0}, {"member": "Al", "note": "It was also given starting structures that our other runs suggested, which other members may have lacked.", "r²SCAN": 3.0, "HSE06": 3.0, "DD-RSH-CAM": 3.0}, {"member": "Si", "note": "It was also given starting structures that our other runs suggested, which other members may have lacked.", "r²SCAN": 4.0, "HSE06": 4.0, "DD-RSH-CAM": 4.0}, {"member": "P", "r²SCAN": 3.0, "HSE06": 3.0, "DD-RSH-CAM": 3.0}, {"member": "Ar", "note": "Its charges are probably the host's.", "r²SCAN": 0.0, "HSE06": 0.0, "DD-RSH-CAM": 0.0}, {"member": "K", "r²SCAN": 1.0, "HSE06": 1.0, "DD-RSH-CAM": 1.0}, {"member": "Ti", "r²SCAN": 3.0, "HSE06": 3.0, "DD-RSH-CAM": 3.0}, {"member": "Cr", "note": "It has no larger supercell.", "r²SCAN": 2.0, "HSE06": 2.0, "DD-RSH-CAM": 2.0}, {"member": "Mn", "r²SCAN": 2.0, "HSE06": 2.0, "DD-RSH-CAM": 2.0}, {"member": "Fe", "r²SCAN": 2.0, "HSE06": 2.0, "DD-RSH-CAM": 2.0}, {"member": "Co", "note": "It has no larger supercell. It was also given starting structures that our other runs suggested, which other members may have lacked.", "r²SCAN": 2.0, "HSE06": 2.0}, {"member": "Ni", "note": "It was also given starting structures that our other runs suggested, which other members may have lacked.", "r²SCAN": 1.0, "HSE06": 1.0, "DD-RSH-CAM": 2.0}, {"member": "Cu", "r²SCAN": 1.0, "HSE06": 1.0, "DD-RSH-CAM": 2.0}, {"member": "As", "r²SCAN": 3.0, "HSE06": 3.0, "DD-RSH-CAM": 3.0}, {"member": "Mo", "note": "It was also given starting structures that our other runs suggested, which other members may have lacked.", "r²SCAN": 2.0, "HSE06": 2.0, "DD-RSH-CAM": 2.0}, {"member": "Ru", "r²SCAN": 1.0, "HSE06": 1.0, "DD-RSH-CAM": 1.0}, {"member": "Pd", "r²SCAN": 2.0}, {"member": "Ag", "r²SCAN": 1.0, "HSE06": 1.0, "DD-RSH-CAM": 1.0}, {"member": "Ta", "note": "It was also given starting structures that our other runs suggested, which other members may have lacked. At a charge of +5 it has taken one Hf's site in r²SCAN, so the atom without a site is the host's.", "r²SCAN": 4.0, "HSE06": 4.0, "DD-RSH-CAM": 4.0}, {"member": "W", "note": "It was also given starting structures that our other runs suggested, which other members may have lacked. At a charge of +6 it has taken one Hf's site in r²SCAN, so the atom without a site is the host's.", "r²SCAN": 3.0, "HSE06": 3.0, "DD-RSH-CAM": 3.0}, {"member": "Au", "r²SCAN": 1.0, "HSE06": 1.0, "DD-RSH-CAM": 1.0}], "agreement": {"all methods": {"on_each_member's_sign": {"agree": 26, "disagree": 0, "too_close_to_tell": 1}, "on_each_pair's_order": {"agree": 265, "disagree": 0, "too_close_to_tell": 86}}, "HSE06 against r²SCAN": {"on_each_member's_sign": {"agree": 26, "disagree": 0, "too_close_to_tell": 1}, "on_each_pair's_order": {"agree": 277, "disagree": 0, "too_close_to_tell": 74}, "mean_difference": 0.0, "mean_absolute_difference_as_percent_of_the_mean_size": 0.0, "mean_absolute_difference_in_changes_between_members_as_percent_of_their_mean_size": 0.0}, "DD-RSH-CAM against r²SCAN": {"on_each_member's_sign": {"agree": 25, "disagree": 0, "too_close_to_tell": 1}, "on_each_pair's_order": {"agree": 245, "disagree": 0, "too_close_to_tell": 80}, "mean_difference": 0.0769, "mean_absolute_difference_as_percent_of_the_mean_size": 4.1, "mean_absolute_difference_in_changes_between_members_as_percent_of_their_mean_size": 10.1}}}, {"quantity": "the distance from the guest to its nearest atom at that charge, in Å", "methods_and_checks": ["It is VASP's, in the first supercell, after a search in PBEsol, and wasn't checked against measurement. Each functional relaxes from the last one's structure, and stops once it's predicted to gain under 8 meV more (16 in r²SCAN, after its first step), so distances may be a few hundredths of an Å off its own minimum, or still the last one's."], "members": [{"member": "H", "r²SCAN": 1.0}, {"member": "Li", "r²SCAN": 1.84}, {"member": "B", "note": "It was also given starting structures that our other runs suggested, which other members may have lacked.", "r²SCAN": 1.44}, {"member": "C", "note": "It was also given starting structures that our other runs suggested, which other members may have lacked. At a charge of −4 it has taken one O's site in r²SCAN, so the atom without a site is the host's.", "r²SCAN": 1.31}, {"member": "N", "note": "It was also given starting structures that our other runs suggested, which other members may have lacked. At a charge of −3 it has taken one O's site in r²SCAN, so the atom without a site is the host's.", "r²SCAN": 1.51}, {"member": "F", "note": "It was also given starting structures that our other runs suggested, which other members may have lacked. At a charge of +1 it has taken one O's site in r²SCAN, so the atom without a site is the host's.", "r²SCAN": 2.12}, {"member": "Na", "r²SCAN": 2.04}, {"member": "Mg", "note": "At a charge of −2 it has taken one Hf's site in r²SCAN, so the atom without a site is the host's.", "r²SCAN": 1.91}, {"member": "Al", "note": "It was also given starting structures that our other runs suggested, which other members may have lacked.", "r²SCAN": 1.79}, {"member": "Si", "note": "It was also given starting structures that our other runs suggested, which other members may have lacked.", "r²SCAN": 1.71}, {"member": "P", "r²SCAN": 1.59}, {"member": "Ar", "note": "Its charges are probably the host's.", "r²SCAN": 2.33}, {"member": "K", "r²SCAN": 2.21}, {"member": "Ti", "r²SCAN": 1.89}, {"member": "Cr", "note": "It has no larger supercell.", "r²SCAN": 1.93}, {"member": "Mn", "r²SCAN": 1.88}, {"member": "Fe", "r²SCAN": 1.88}, {"member": "Co", "note": "It has no larger supercell. It was also given starting structures that our other runs suggested, which other members may have lacked.", "r²SCAN": 1.88}, {"member": "Ni", "note": "It was also given starting structures that our other runs suggested, which other members may have lacked.", "r²SCAN": 1.97}, {"member": "Cu", "r²SCAN": 1.89}, {"member": "As", "r²SCAN": 1.75}, {"member": "Mo", "note": "It was also given starting structures that our other runs suggested, which other members may have lacked.", "r²SCAN": 2.06}, {"member": "Ru", "r²SCAN": 2.07}, {"member": "Pd", "r²SCAN": 2.0}, {"member": "Ag", "r²SCAN": 2.11}, {"member": "Ta", "note": "It was also given starting structures that our other runs suggested, which other members may have lacked. At a charge of +5 it has taken one Hf's site in r²SCAN, so the atom without a site is the host's.", "r²SCAN": 1.97}, {"member": "W", "note": "It was also given starting structures that our other runs suggested, which other members may have lacked. At a charge of +6 it has taken one Hf's site in r²SCAN, so the atom without a site is the host's.", "r²SCAN": 2.05}, {"member": "Au", "r²SCAN": 2.05}]}]}